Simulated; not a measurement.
{"formula": "BaPbO3", "space_group": "Imma", "property": "spin–orbit splittings at the band edges", "method": {"name": "r²SCAN with spin–orbit coupling", "program": "dft", "known_error": "In our tests on 11 semiconductors with no atom heavier than tellurium, r²SCAN's split-off energies were typically 5% under the measured ones (in Carrier and Wei, arXiv:cond-mat/0403409), while its gaps are usually too narrow, and its spin splittings have had only one test against measurement (Sakano et al., arXiv:1205.3005)."}, "notes": ["The bands, and so the gap, were made self-consistent with spin–orbit coupling, with no atom moved.", "The crystal has an inversion, which with time reversal keeps every level twofold, so no band's spins are split."], "caution": "The crystal's structure or ground state is in some doubt; see the notes after the results.", "values": {"r²SCAN_gap_without_the_coupling_eV": 0.29, "r²SCAN_gap_with_the_coupling_eV": 0.27, "valence_top_at": "Γ", "conduction_bottom_at": "Γ", "valence_spin_splitting_meV": 0, "valence_spin_splitting_coefficient_α_eV_Å": 0, "conduction_spin_splitting_meV": 0, "conduction_spin_splitting_coefficient_α_eV_Å": 0}, "structure": {"cell": {"a": 6.047, "b": 8.537, "c": 6.118}, "sites": [["Ba", "4e", 0, 0.25, 0.4953], ["Pb", "4a", 0, 0, 0], ["O", "4e", 0, 0.25, 0.9352], ["O", "8g", 0.25, 0.036, 0.25]], "relaxed_in": "r²SCAN", "starting_structure": "a measured one from the Crystallography Open Database"}, "ground_state": {"method": "r²SCAN", "program": "dft", "energy_above_hull_meV_per_atom": 0, "magnetic_order": "none"}, "notes_on_the_results": {"notes": ["Without the coupling, neither edge is a threefold level that lies clear of the other bands, so no split-off energy is given.", "The remaining notes are on the crystal's structure and ground state.", "In r²SCAN, a gap as narrow as this crystal's is often half the real one, or less."]}, "run_times": {"this_property": ["r²SCAN+SOC single point with band energies (10 atoms, 5×5×5 k-mesh, with a search for the band edges over many further k-points): 11 s on 16 vCPUs (AMD EPYC)."]}}